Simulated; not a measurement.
{"formula": "Li2SrGeO4", "space_group": "P3_121", "property": "spin–orbit splittings at the band edges", "method": {"name": "r²SCAN with spin–orbit coupling", "program": "dft", "known_error": "In our tests on 11 semiconductors with no atom heavier than tellurium, r²SCAN's split-off energies were typically 5% under the measured ones (in Carrier and Wei, arXiv:cond-mat/0403409), while its gaps are usually too narrow, and its spin splittings have had only one test against measurement (Sakano et al., arXiv:1205.3005)."}, "notes": ["The bands, and so the gap, were made self-consistent with spin–orbit coupling, with no atom moved.", "Coordinates of k are in the reciprocal axes of the conventional cell.", "The remaining notes are on the crystal's structure and ground state.", "The gap in r²SCAN is typically 20 to 30% too narrow, by our tests."], "values": {"r²SCAN_gap_without_the_coupling_eV": 4.71, "r²SCAN_gap_with_the_coupling_eV": 4.71, "valence_top_at": "near k = (0, 0, 0.17)", "conduction_bottom_at": "Γ", "valence_spin_splitting_meV": 12, "valence_spin_splitting_coefficient_α_eV_Å": 0.07, "conduction_spin_splitting_meV": 0, "conduction_spin_splitting_coefficient_α_eV_Å": "under 0.05"}, "structure": {"cell": {"a": 5.115, "c": 12.643}, "sites": [["Li", "6c", 0.0692, 0.4127, 0.4205], ["Sr", "3a", 0.415, 0, "1/3"], ["Ge", "3b", 0.2824, 0, "5/6"], ["O", "6c", 0.0453, 0.5069, 0.055], ["O", "6c", 0.0834, 0.7611, 0.4978]], "relaxed_in": "r²SCAN", "starting_structure": "a guess, made by putting other elements into another crystal's structure, and relaxing or resizing it with learned potentials"}, "ground_state": {"method": "r²SCAN", "program": "dft", "energy_above_hull_meV_per_atom": 0, "magnetic_order": "none"}, "notes_on_the_results": {"notes": ["Without the coupling, neither edge is a threefold level that lies clear of the other bands, so no split-off energy is given.", "Spins at the valence edge: the band's two branches lie 12 meV apart. The edge lies 0.083 Å⁻¹ from Γ, where time reversal makes them meet, and 1.5 meV higher than the band there. Near Γ they part by 2αk, with a linear coefficient α of 0.07 eV Å along [0 0 1] and next to nothing across it. The spins keep mostly to one axis, along [0 0 1]. Their component along it makes up 100% of their squared length, with each direction of k weighted by its splitting squared. Rashba's pattern makes up 0% of the spins' squared length, with the same weights.", "Spins at the conduction edge: the band's two branches lie within 1 meV of each other. Near Γ they have no splitting that is linear in k, or one with a coefficient under 0.05 eV Å."]}, "run_times": {"this_property": ["r²SCAN+SOC single point with band energies (24 atoms, 50 k-points, with a search for the band edges over many further k-points): 33 s on 16 vCPUs (AMD EPYC)."]}}